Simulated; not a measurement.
{"formula": "ZnV2O4", "space_group": "I4_1/a", "property": "core-level shift in X-ray photoemission", "of": {"line": "V 2p", "reference": "vanadium, in space group 229"}, "method": {"name": "r²SCAN without a U or spin–orbit coupling, with a core electron lifted to the lowest empty level on one atom in a supercell of 56 atoms, and the valence electrons relaxed (ΔSCF). Our own script subtracts the reference crystal's result", "program": "VASP 6.6.1, with our DFT code and pydefect 0.10.1 for a charged supercell's images", "known_error": "Our only tests on magnets were ten lines of Fe, Co, Ni, NiO, Co₃Sn₂S₂, CuBi₂O₄ and VN (to which r²SCAN gives moments), of which divalent Cu's lay 1.9 eV below the measured one with the electron lifted as here, and the others from 0.7 below to 0.4 above, while in ionic oxides without moments most lines were about 1 eV too high."}, "notes": ["Counted from the valence band's top, as the known error's measurements of such crystals are too, a shift tells as much of that top as of the atom's charge. Counted from the Fermi level, as most spectra are, the line would lie higher by up to that top's real distance from the conduction band. The top is r²SCAN's, whose error differs between kinds of state, so a small shift between two crystals with unlike tops may be the functional's.", "A positive shift is a higher binding energy than the reference's. The initial-state part is from the level's depth in the ground state, and the screening part is positive where the hole is screened less well than in the reference. Satellites, vibrations and surfaces are left out.", "The reference was calculated at its measured structure.", "The remaining notes are on the crystal's structure and ground state.", "In our tests on oxides, the gap in r²SCAN with a U missed measured ones by 0.5 eV on average, and was about as often too wide as too narrow.", "r²SCAN+U can choose the wrong magnetic order, or give one to a crystal that really has none.", "With a U, an order of the d orbitals can distort a crystal far more than it really does."], "structure": {"origin_choice": 2, "cell": {"a": 5.976, "c": 8.332}, "sites": [["Zn", "4a", 0, 0.25, 0.125], ["V", "8d", 0, 0, 0.5], ["O", "16f", 0.0077, 0.0194, 0.7397]], "relaxed_in": "r²SCAN+U (U = 1 eV on V)", "starting_structure": "a measured one from the Crystallography Open Database"}, "values": {"binding_energy_from_the_valence_band_top_eV": 512.25, "binding_energy_shift_eV": null, "initial_state_part_eV": null, "screening_part_eV": -0.27, "counted_from": "the valence band's top", "reference_counted_from": "the Fermi level"}, "ground_state": {"method": "r²SCAN+U", "program": "our DFT code", "energy_above_hull_meV_per_atom": 0, "magnetic_order": "antiferromagnetic"}, "notes_on_the_results": {"notes": ["The spins were started in the crystal's antiferromagnetic order, but without its U. The reference, vanadium, is calculated with no moments allowed, so any shift includes what the moments themselves do. Any shift or part of it that depends much on that choice is left out. The binding energy depends on it by as many eV as the shift does. The calculated moment on V, if it is real, would split the line into a multiplet. That is left out, since the level is averaged over both spins, so a spectrum's tallest peak may lie elsewhere. The hole changes its atom's valence moment from 1.4 to 2.4 μB. A real line then has satellites, and this is the energy of its best screened part.", "In r²SCAN, whose gaps are usually too narrow, the hole pulls an empty level down to the valence band, and electrons fall into it. That makes the energy less sure than usual. With the core electron taken out, the supercell's charge then spreads through that band, and a point charge's correction for its periodic images doesn't apply. So the energy is a neutral supercell's, in which the core electron stays, and which has no such correction. That stands for photoemission with the lowered level filled, since taking an electron from the valence band's top, far from the hole, costs nothing on this scale. If a real hole pulls such a level down too, its line has satellites, and this is the energy of its best screened part.", "The level's depth is from the crystal's own cell, and the screening part from two runs of the supercell with the same settings, with the hole and without. There the hole's atom is a species of its own, and the others may have softer PAW files. The neutral supercell was run beside a charged one, and is taken since its energy is lower than that one's with the correction. Its valence band's top is placed by a further run of the crystal's own cell, with the other atoms' PAW files.", "The remaining notes are on the crystal's structure and ground state.", "The crystal's relaxation began in space group Fd-3m with 14 atoms in the primitive cell, and didn't keep that symmetry."]}, "run_times": {"this_property": ["Our DFT code, PBEsol+U DFPT permittivity and Born charges with their ground state (28 atoms, 108 k-points, 144-point k-mesh for the field's response in a reduced basis, spin-polarised): 6.7 min on 32 vCPUs (AMD EPYC).", "pydefect, image-charge correction: 1 s on 4 vCPUs (Intel Xeon).", "Its runs, timed or not, include those on its reference."]}}